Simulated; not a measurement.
{"formula": "ZrVSi", "space_group": "I4/mmm", "property": "electric field gradients and quadrupole couplings", "method": {"name": "r²SCAN", "program": "dft", "known_error": "In our tests on 74 crystals, none a known magnet or with a U, 83 quadrupole couplings lay typically 10% from the measured ones, but small ones can be far off, and in four salts with nearly degenerate d orbitals Fe's Mössbauer splittings were mostly 1.6 to 3 times too large."}, "notes": ["The gradients are for atoms at rest. Vzz is the tensor's principal value of largest size. A coupling is the size of eQVzz/h, for the isotope's tabulated quadrupole moment Q (Stone, IAEA, INDC(NDS)-0833, 2021).", "The gradients are those of the magnetic state, whose order, uneven filling of the orbitals or slight distortion can give a site a gradient or an asymmetry that the structure's symmetry forbids. Where it makes a site's atoms differ, the largest is given. An NQR line leaves out the hyperfine field of that order, which would split it."], "caution": "Some of these results are doubtful; see the notes after them.", "structure": {"cell": {"a": 3.704, "c": 14.391}, "sites": [["Zr", "4e", 0, 0, 0.1765], ["V", "4c", 0, 0.5, 0], ["Si", "4e", 0, 0, 0.3739]], "relaxed_in": "r²SCAN", "starting_structure": "a calculated one from the Alexandria database"}, "values": {"sites": {"Zr": {"Vzz_1e21_V_per_m2": -3.37, "asymmetry": 0.0, "isotope": "91Zr", "quadrupole_coupling_size_MHz": 14.3, "highest_NQR_line_MHz": 4.3}, "V": {"Vzz_1e21_V_per_m2": 0.87, "asymmetry": 0.79, "Vzz_axis": "at right angles to c", "isotope": "51V", "quadrupole_coupling_size_MHz": 1.09, "highest_NQR_line_MHz": 0.219}, "Si": {"Vzz_1e21_V_per_m2": -0.17, "asymmetry": 0.0}}}, "ground_state": {"method": "r²SCAN", "program": "dft", "energy_above_hull_meV_per_atom": 13, "magnetic_order": "antiferromagnetic"}, "notes_on_the_results": {"notes": ["By Löwdin's projections, V's d orbitals hold 3.95 electrons, and dxy + dx²−y² − (dxz + dyz)/2 − dz² is 0.00, with z along the axis of Vzz. These counts move charge from anions to cations, so they compare only between sites with like neighbours, and to about 0.03 electron. A positive imbalance makes Vzz more positive, but uneven p orbitals, which aren't counted, often outweigh it.", "At Zr and Si, a coarser mesh of k-points may change the gradient by up to a quarter, or by 0.04 × 10²¹ V/m² where it is small.", "The remaining notes are on the crystal's structure and ground state.", "The crystal lies 13 meV per atom above another structure of this formula, a measured one (COD 9008332) in space group P4/nmm.", "Only some starts reach its moments, and DFT often gives such a metal moments that the real one lacks, so this one's may not be real."]}, "run_times": {"this_property": ["r²SCAN single point with electric field gradients, 2 runs (12 atoms, spin-polarised): 14 s (484 k-points) and 39 s (972 k-points) on 16 vCPUs (AMD EPYC).", "r²SCAN single point (12 atoms, 512 k-points, spin-polarised): 19 s on 16 vCPUs (AMD EPYC).", "Together these used 19 vCPU-minutes."]}}